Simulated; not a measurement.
{"formula": "B4C", "space_group": "R-3m", "property": "the elastic constants, and the bulk, shear and Young's moduli, in a hybrid", "method": {"name": "small strains in a hybrid, starting from the crystal as relaxed in PBE0", "program": "dft", "run_in": "PBE0", "as_run": ["The DFT code strained the relaxed crystal in PBE0. Its stresses are corrected for a coarse k-mesh by runs of r²SCAN."], "in_general": "The crystal is strained slightly along each independent direction, in the hybrid that relaxed it and its own magnetic order. Each cell's atoms are relaxed on a coarse k-mesh, and r²SCAN's change of stress on a fine one corrects for that, except in a magnetic or correlated insulator, or where a strain nearly closes r²SCAN's gap. The moduli are Hill's means at 0 K. The DFT code relaxes the crystal and each strained cell's atoms, and gives the stresses. Our own scripts combine them and fit the constants.", "caveats": ["This is the ideal B₁₂(CCC) structure that was first published. Real boron carbide has mostly B₁₁C icosahedra and C–B–C chains, and a model of that is calculated apart."]}, "notes": ["The DFT code strained the relaxed crystal in PBE0. Its stresses are corrected for a coarse k-mesh by runs of r²SCAN."], "values": {"bulk_modulus_in_GPa": 240, "shear_modulus_in_GPa": 191, "Young's_modulus_in_GPa": 452}, "structure": {"cell": {"a": 5.616, "c": 12.043}, "sites": [["B", "18h", 0.1078, 0.8922, 0.3862], ["B", "18h", 0.1659, 0.8341, 0.1403], ["C", "3a", 0, 0, 0], ["C", "6c", 0, 0, 0.1098]], "relaxed_in": "PBE0", "starting_structure": "a calculated one from the Materials Project"}, "notes_on_the_results": {"notes": ["Elastic constants in GPa (atoms relaxed under strains of about 1%, x along a and y in the plane of a and b): C₁₁ = 532, C₁₂ = 119, C₁₃ = 75.8, C₃₃ = 556, C₄₄ = 158, C₁₄ = 20.3.", "A polycrystal, by Hill's mean: bulk modulus 240 GPa, shear modulus 191 GPa, Young's modulus 452 GPa, Poisson's ratio 0.19.", "Held at the hybrid's lattice and not its own, and with its atoms relaxed, r²SCAN gives a bulk modulus of 241 GPa and a shear modulus of 189 GPa."]}, "run_times": {"this_calculation": ["r²SCAN relaxation in a fixed cell for the elastic constants (15 atoms, 175 k-points, 5 steps): 10 s on 4 vCPUs (AMD EPYC).", "r²SCAN relaxation in a fixed cell for the elastic constants, 4 runs (15 atoms, 175 k-points): from 7 s (5 steps) to 12 s (4 steps) on 16 vCPUs (AMD EPYC), summing to 39 s.", "PBE0 relaxation in a fixed cell for the elastic constants, 4 runs (15 atoms, 50 k-points, 3 steps): 27 to 41 s each on 16 vCPUs (AMD EPYC), summing to 2.2 min.", "r²SCAN single point for the elastic constants, 8 runs (15 atoms): from 3 s (50 k-points) to 6 s (175 k-points) on 4 vCPUs (AMD EPYC), summing to 39 s.", "Together these used 49 vCPU-minutes."]}}